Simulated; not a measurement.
{"formula": "BaGaH4I", "space_group": "C2/m", "property": "electric field gradients and quadrupole couplings", "method": {"name": "r²SCAN", "program": "dft", "known_error": "In our tests on 74 crystals, 83 quadrupole couplings of various elements lay typically 10% from the measured ones, and within 25% four times in five, though small ones can be far off."}, "notes": ["The gradients are for atoms at rest. Vzz is the tensor's principal value of largest size. A coupling is the size of eQVzz/h, for the isotope's tabulated quadrupole moment Q (Stone, IAEA, INDC(NDS)-0833, 2021). A site's number counts its element's sites in the structure's order.", "Spin–orbit coupling is left out, which can move the gradients at and beside I. In our tests it moved some heavy elements' by next to nothing, and Bi's in Bi₂Se₃ by over half.", "Our tests had no ²H.", "The remaining notes are on the crystal's structure and ground state.", "The gap in r²SCAN is typically 20 to 30% too narrow, by our tests."], "values": {"sites": {"Ba": {"Vzz_1e21_V_per_m2": 1.31, "asymmetry": 0.34, "isotope": "137Ba", "quadrupole_coupling_size_MHz": 7.45, "highest_NQR_line_MHz": 3.8}, "Ga": {"Vzz_1e21_V_per_m2": 5.32, "asymmetry": 0.5, "isotope": "69Ga", "quadrupole_coupling_size_MHz": 22.0, "highest_NQR_line_MHz": 11.5}, "H1": {"Vzz_1e21_V_per_m2": 1.32, "asymmetry": 0.02, "isotope": "2H", "quadrupole_coupling_size_MHz": 0.091, "highest_NQR_line_MHz": 0.069}, "H2": {"Vzz_1e21_V_per_m2": 1.26, "asymmetry": 0.01, "isotope": "2H", "quadrupole_coupling_size_MHz": 0.087, "highest_NQR_line_MHz": 0.066}, "H3": {"Vzz_1e21_V_per_m2": 0.95, "asymmetry": 0.18, "isotope": "2H", "quadrupole_coupling_size_MHz": 0.065, "highest_NQR_line_MHz": 0.052}, "I": {"Vzz_1e21_V_per_m2": -8.31, "asymmetry": 0.31, "Vzz_axis": "towards a neighbouring Ga", "isotope": "127I", "quadrupole_coupling_size_MHz": 138, "highest_NQR_line_MHz": 40.7}}}, "structure": {"cell": {"a": 12.929, "b": 6.524, "c": 6.701, "beta": 91.72}, "sites": [["Ba", "4i", 0.2299, 0, 0.2298], ["Ga", "4i", 0.0871, 0, 0.7714], ["H", "4i", 0.0322, 0, 0.1962], ["H", "4i", 0.1147, 0, 0.5457], ["H", "8j", 0.1403, 0.1914, 0.8866], ["I", "4i", 0.3714, 0, 0.6931]], "relaxed_in": "r²SCAN", "starting_structure": "a calculated one from the Alexandria database"}, "ground_state": {"method": "r²SCAN", "program": "dft", "energy_above_hull_meV_per_atom": 30, "magnetic_order": "none"}, "notes_on_the_results": {"notes": ["By Löwdin's projections, I's p orbital along the axis of Vzz holds 1.83 electrons, and the two across it 1.77 each on average. These counts move charge from anions to cations, so they compare only between sites with like neighbours, and to about 0.03 electron. In our tests an imbalance of under 0.2 electron followed the gradient poorly."]}, "run_times": {"this_property": ["r²SCAN single point with electric field gradients (14 atoms, 144 k-points): 27 s on 4 vCPUs (Intel Xeon).", "r²SCAN single point (14 atoms, 144 k-points): 38 s on 4 vCPUs (Intel Xeon).", "Together these used 4.3 vCPU-minutes."]}}